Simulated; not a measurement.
{"formula": "PbAs2O6", "space_group": "P-31m", "property": "point defect", "of": {"defect": "Pr on Pb's site"}, "method": {"name": "HSE06 supercell at one k-point, with the atoms held where r²SCAN left them after a search in PBEsol, and corrected for its size, with the 4f electrons of Pr held in the core, as many as Pr³⁺ has", "program": "VASP 6.6.1, with our DFT code for the band gap and the permittivities, and pydefect 0.10.1 for the correction", "known_error": "This sort of defect wasn't checked systematically, but donors' levels deeper than 0.1 eV were 0.3 eV from measured ones on average, and anion vacancies' 0.5 eV; any level at which the 4f shell of Pr gains or loses an electron is missing, and so is any charge that needs one."}, "notes": ["Charges from +1 to −1 were calculated, in a supercell of 72 atoms whose images lie 9.8 Å apart. There, at one mean-value k-point, away from Γ, VASP relaxed ten defect structures with PBEsol, and then, with r²SCAN, the best at each charge that the defect held. A relaxation stops, often at its first step in the second functional, once it is predicted to gain under 4 meV more in the first or 8 meV in the second, and that gain is counted. One that runs out of steps may have up to 50 meV left. The size correction (after Kumagai and Oba) uses a static permittivity of 15 to 26 by axis.", "This Pr has its usual valence at a charge of +1, so at −1 the last electrons may be trapped on the host's atoms beside it. Only the nearest neighbours are listed, so longer bonds may be left out.", "In such a compound of Pb, HSE06's gap may be too wide as well as too narrow, and the levels' depths err with it.", "The remaining notes are on the crystal's structure and ground state.", "The gap in r²SCAN is typically 20 to 30% too narrow, by our tests.", "With spin–orbit coupling a gap in r²SCAN is usually too narrow, so it needn't be nearer the real one than the gap without."], "caution": "Some of these results are doubtful; see the notes after them.", "structure": {"cell": {"a": 4.889, "c": 5.528}, "sites": [["Pb", "1a", 0, 0, 0], ["As", "2d", "1/3", "2/3", 0.5], ["O", "6k", 0.3841, 0, 0.3127]], "relaxed_in": "r²SCAN", "starting_structure": "a calculated one from the Materials Project"}, "values": {"host_band_gap_eV": 3.86, "stable_charges": null, "transition_levels": [{"charges": "+1/-1", "above_valence_band_eV": null, "below_conduction_band_eV": null}]}, "ground_state": {"method": "r²SCAN", "program": "our DFT code", "energy_above_hull_meV_per_atom": 0, "magnetic_order": "none"}, "notes_on_the_results": {"notes": ["VASP then ran HSE06 on four of the defect's structures and on the perfect cell, with the atoms held. Those are the states that were stable in r²SCAN or might become so, and the hybrid hasn't tested any other charge. The valence-band top is the perfect cell's highest level, moved by r²SCAN's step from its k-point to the true top, and the gap of 3.9 eV is HSE06's by our DFT code. These values leave out spin–orbit coupling, which narrows the ground state's gap by 0.17 eV.", "As the Fermi level rises through the gap, the defect's charge seems to go from +1 to −1. (+1/−1) isn't settled: at a charge of 0, the study in r²SCAN, with self-interaction taken out, traps its electron, and the hybrid binds it less than that study does, and by under 0.6 eV if at all, on a structure from that study. Whatever that state's energy, the charges +1 and −1 cross 3.39 eV above the valence-band top and 0.47 eV below the conduction-band bottom, so the donor level is at least that deep. The charge of −1 may not be stable at all, since the state at a charge of 0 may lie lower.", "Counting from the valence-band top, the study from r²SCAN's energies, in the same gap, has (+1/0) at 3.32 eV; (0/−1) at 3.34 eV. That study's energy at a charge of 0 isn't plain r²SCAN's, whose self-interaction tends to spread a carrier. The trapped electron's energy is taken from its orbital, as calculated in the same structure without that carrier. Not all of that study's levels are settled.", "At a charge of +1, it has 6 O at 2.49 Å, where Pb had 6 O at 2.55 Å. At a charge of −1, it has 6 O at 2.26 to 2.59 Å, where Pb had 6 O at 2.55 Å.", "With self-interaction taken out, the study in r²SCAN traps an electron 0.54 eV from the conduction-band bottom, at a charge of 0. Methods can differ by half an eV or more on such a carrier, even on one structure.", "The 4f electrons of Pr are held in the core, so any band edge, level or trapping that they would bring is left out. At a charge of −1 the extra electrons spread widely from each of the search's usual starting structures that settled in PBEsol, whose conduction band lies too low. So three distorted starting structures were relaxed again at a k-point where that band lies 0.49 eV higher. The lowest structure that kept those electrons localised was relaxed in r²SCAN at the usual k-point, and kept them there too.", "These further numbers aren't settled. A state at a charge of 0 isn't counted, since a carrier is bound less than in r²SCAN with its self-interaction taken out. If it is counted, then by HSE06's own states, at +1, 0 and −1, the metastable (+1/0) lies 0.01 eV below the conduction-band bottom."]}, "run_times": {"this_property": ["Our DFT code, r²SCAN single point (9 atoms, 81 k-points): 6 s on 4 vCPUs (Intel Xeon).", "Our DFT code, HSE06 single point with band energies (9 atoms, 4×4×4 k-mesh, bands at 1 k-point): 9 s on 16 vCPUs (Intel Xeon).", "Our DFT code, r²SCAN single point with band energies (9 atoms, 6×6×6 k-mesh, bands at 4 k-points): 6 s on 4 vCPUs (Intel Xeon).", "Our DFT code, r²SCAN DFPT Γ-point phonons, permittivity and Born charges with their ground state (9 atoms, 81 k-points, further k-points of its own for the field's response): 8 s on 16 vCPUs (AMD EPYC).", "pydefect, finite-size charge corrections, 15 runs: 2 to 5 s each on 4 vCPUs, summing to 44 s.", "Its runs, timed or not, include those on the perfect crystal, and the semilocal search for the defect's structures."]}}